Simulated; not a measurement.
{"material": "amorphous SiO₂/largely crystalline HfO₂ with an oxide layer of 75% Ca and 25% W", "family": "dipole layers between amorphous silica and largely crystalline hafnia", "design": {"dopant": "W", "codopant": "Ca", "share": 75}, "added_cations_1e14_per_cm2": {"Ca": 5.44, "W": 1.81}, "method": "Learned potentials made this structure. NEP89 quenched the two films, and PET-MAD relaxed them, and then, with every mass set to 25 u, melted the middle of the stack at 5000 K, held it at 3200 K for 4.5 ps, cooled it to 1400 K in 9 ps and then to 100 K, and relaxed it. r²SCAN at 500 eV (PAW, Γ point, dipole correction) then relaxed it for up to 12 steps, towards 0.12 eV/Å. Atoms tagged 0 stayed where the potentials put them, and those tagged 2 moved as one body. The undoped stacks' and crystalline oxides' values were calculated beforehand in the DFT code, with the same PAW files. A threshold shift is the vacuum step of a blank, which is the same stack with a layer of HfO₂, less this stack's.", "check_against_measurements": "This method missed its check: for six elements, differences between mean shifts were 0.32 V off, where 0.25 was allowed and predicting no change gives 0.44. That supports a large change's direction, and not its size. The other quantities are unchecked. No measured shift was compared for Ca. No measured shift was compared for W.", "limits": "There is no silicon channel, gate metal or fixed charge, and the layer was put at the interface by hand. The potentials have no explicit long-range electrostatics. PET-MAD's energies favour large dipoles more than r²SCAN's do, so it probably exaggerates differences between layers. The slab's free faces can set its gap. The melt's height is fixed by an assumed volume for each oxide, which the added thickness mostly repeats.", "note": "This is one small glass. Its step scatters from glass to glass by 0.6 to 1.2 V, depending on the layer, so only the mean of many is a prediction. A state's shares are as the DFT code divides it among the atoms, and another division would give other shares.", "zero_of_the_shifts": "The blank only adds HfO₂ to HfO₂, which should shift nothing, yet its vacuum step lies 0.26 ± 0.05 V from that of the stack with no layer, for an unknown cause. So the zero of these shifts is unsure by about that much, and those from the blank were mostly more negative than the measured ones.", "threshold_shift_of_all_cells_V": {"mean": -0.67, "standard_error": 0.084, "cells": 128, "mean_from_the_stack_with_no_layer": -0.406}, "r2SCAN": {"vacuum_step_hafnia_less_silica_eV": 0.74, "slab_gap_eV": 3.373, "highest_filled_state_shares": {"O": 0.96, "Si": 0.0, "Hf": 0.04, "Ca": 0.0, "W": 0.0}, "lowest_empty_state_shares": {"O": 0.69, "Si": 0.21, "Hf": 0.0, "Ca": 0.03, "W": 0.07}, "threshold_shift_V": -2.739, "largest_force_left_eV_per_angstrom": 0.109, "dopants": {"Ca": {"effective_coordination_number": 4.71, "oxygen_bond_angstrom": 2.3, "share_of_its_oxygens_on_Si": 0.2, "share_of_its_oxygens_on_Hf": 0.68}, "W": {"effective_coordination_number": 3.89, "oxygen_bond_angstrom": 1.773, "share_of_its_oxygens_on_Si": 0.25, "share_of_its_oxygens_on_Hf": 0.12}}, "Si_O_Si_bridges": 44, "oxygens_on_one_Si": 8, "O_O_bonds": 0}, "HSE06_on_that_structure": {"vacuum_step_hafnia_less_silica_eV": 0.704, "slab_gap_eV": 4.367}, "structure_from_the_learned_potentials": {"cell_angstrom": [10.5, 10.5, 29.0], "elements": "O O O O Si O O Si O O O Si O O Si O O Si O O O O O O O O O O Si O Si O Si O O Si O Si O O O O Si O Si O O Si O O Si Si Si O O Si O O O O O Si Si O Si Si O Si Si Si O O O O O O O O O O O Hf Hf O Hf Hf O O O O O O O O O O O O O Hf O Hf O Hf O O O Hf O O O O Hf O O O O O Hf O Hf O Hf Hf Hf Hf Hf Hf Hf Hf O O O Hf Hf O O Hf O O O Hf O Hf O Ca O O O O Ca O Ca Ca Ca W O O Ca O O W O O", "tags": "10111101010011110011001101001001100010001001010101010111000000010100100111211111222121211122212122222212121112221111221211211111212212222222111211111111111111111111", "positions_angstrom": [[1.366, 2.035, 9.68], [8.316, 8.392, 5.303], [1.613, 4.627, 15.135], [2.534, 0.806, 11.647], [2.698, 2.031, 10.593], [7.864, 3.544, 11.588], [6.318, 6.711, 5.124], [3.154, 5.112, 15.561], [1.421, 1.264, 5.378], [5.525, 10.131, 10.278], [6.534, 1.057, 5.803], [5.37, 5.598, 5.816], [2.892, 3.544, 11.213], [4.265, 4.834, 9.221], [7.186, 0.473, 13.027], [0.596, 9.562, 12.008], [9.181, 1.003, 5.444], [1.27, 0.757, 8.675], [8.539, 1.084, 13.471], [6.242, 1.567, 12.216], [0.269, 9.429, 5.579], [5.67, 9.144, 5.611], [4.34, 5.263, 18.505], [3.55, 7.359, 9.21], [2.613, 5.385, 7.419], [9.083, 7.726, 13.377], [7.86, 4.992, 7.981], [8.038, 2.604, 7.161], [4.114, 4.572, 10.776], [3.978, 0.631, 5.579], [2.709, 4.539, 6.035], [9.104, 5.704, 10.322], [4.007, 7.529, 10.772], [3.137, 3.019, 6.332], [5.168, 0.045, 7.877], [8.206, 8.943, 8.203], [1.441, 9.94, 9.61], [0.126, 0.5, 5.962], [1.202, 4.577, 5.443], [2.591, 0.856, 7.748], [5.456, 3.955, 11.4], [9.595, 8.329, 7.625], [6.825, 8.054, 5.886], [5.62, 7.738, 10.985], [2.78, 1.459, 6.248], [6.467, 2.025, 9.655], [8.992, 4.563, 5.641], [9.304, 4.18, 11.09], [10.44, 6.802, 5.651], [4.015, 1.733, 9.723], [10.389, 5.257, 6.124], [1.939, 9.856, 11.162], [3.793, 6.082, 8.26], [6.234, 0.074, 14.32], [9.554, 3.516, 9.608], [6.607, 9.054, 10.792], [3.939, 5.173, 5.147], [8.042, 10.459, 7.638], [7.034, 8.044, 7.515], [0.086, 0.824, 7.574], [4.993, 6.322, 7.217], [9.786, 8.22, 6.009], [7.77, 4.099, 6.631], [7.877, 8.859, 9.785], [9.235, 4.966, 8.85], [5.321, 0.873, 9.289], [6.305, 4.276, 5.973], [5.329, 0.082, 6.254], [6.543, 2.724, 11.147], [7.97, 1.132, 6.526], [10.423, 5.112, 7.758], [3.781, 6.027, 11.464], [1.246, 8.188, 14.507], [6.961, 8.906, 16.603], [5.751, 7.004, 23.821], [9.866, 6.975, 20.297], [4.59, 0.052, 20.202], [7.091, 3.426, 19.753], [9.702, 8.628, 18.116], [0.902, 6.708, 12.133], [8.514, 1.752, 22.059], [1.794, 8.749, 23.448], [4.38, 0.0, 22.348], [1.842, 3.58, 20.152], [9.628, 3.502, 22.348], [5.943, 3.491, 16.564], [5.792, 5.247, 21.865], [9.62, 5.256, 18.326], [3.048, 6.49, 16.438], [6.863, 4.886, 17.648], [8.193, 6.998, 23.874], [2.941, 10.5, 23.872], [3.265, 5.251, 22.06], [5.633, 7.665, 14.377], [0.5, 7.002, 23.82], [9.791, 3.521, 20.205], [5.751, 3.5, 23.823], [0.544, 8.748, 21.863], [2.942, 3.5, 23.876], [1.793, 5.25, 23.448], [8.193, 10.499, 23.872], [7.046, 8.749, 23.449], [3.804, 5.248, 14.095], [1.794, 1.748, 23.448], [1.638, 4.751, 17.977], [0.542, 5.251, 21.861], [6.594, 3.919, 14.77], [3.356, 7.051, 18.402], [4.566, 7.019, 20.276], [3.264, 1.751, 22.059], [8.516, 8.749, 22.059], [8.513, 5.251, 22.058], [0.445, 8.56, 19.683], [6.97, 7.046, 19.453], [4.566, 3.412, 20.242], [2.141, 1.661, 18.49], [8.192, 3.502, 23.875], [5.792, 1.742, 21.866], [5.94, 5.287, 19.705], [0.541, 1.741, 21.864], [8.572, 3.461, 18.291], [7.001, 10.463, 19.292], [7.044, 1.748, 23.45], [3.207, 3.423, 18.634], [0.502, 8.644, 16.463], [0.234, 5.075, 16.537], [5.936, 1.681, 19.698], [0.591, 5.22, 19.787], [4.379, 3.501, 22.352], [0.59, 1.868, 19.736], [2.942, 7.0, 23.873], [5.792, 8.748, 21.865], [1.86, 8.836, 18.027], [9.63, 0.001, 22.346], [7.045, 5.25, 23.45], [3.264, 8.75, 22.058], [0.501, 3.502, 23.817], [4.38, 7.002, 22.349], [5.752, 0.001, 23.821], [0.501, 0.0, 23.82], [4.81, 2.099, 18.039], [5.908, 8.776, 19.758], [9.766, 1.882, 18.267], [9.63, 7.001, 22.346], [3.862, 3.875, 16.39], [3.528, 0.015, 17.972], [10.219, 4.053, 12.371], [10.151, 10.191, 15.935], [10.373, 10.471, 20.186], [3.071, 8.696, 11.382], [5.825, 5.56, 13.483], [4.158, 9.671, 15.888], [1.791, 4.844, 12.921], [8.208, 6.972, 17.595], [8.564, 0.155, 17.449], [5.728, 9.137, 15.334], [1.818, 6.907, 19.69], [7.215, 9.578, 12.17], [8.725, 3.114, 14.164], [10.044, 6.857, 16.12], [4.666, 8.542, 18.226], [0.241, 8.046, 13.048], [7.287, 2.18, 17.233], [9.337, 3.792, 16.206]]}, "structure_after_r2SCAN": {"cell_angstrom": [10.5, 10.5, 29.0], "elements": "O O O O Si O O Si O O O Si O O Si O O Si O O O O O O O O O O Si O Si O Si O O Si O Si O O O O Si O Si O O Si O O Si Si Si O O Si O O O O O Si Si O Si Si O Si Si Si O O O O O O O O O O O Hf Hf O Hf Hf O O O O O O O O O O O O O Hf O Hf O Hf O O O Hf O O O O Hf O O O O O Hf O Hf O Hf Hf Hf Hf Hf Hf Hf Hf O O O Hf Hf O O Hf O O O Hf O Hf O Ca O O O O Ca O Ca Ca Ca W O O Ca O O W O O", "tags": "10111101010011110011001101001001100010001001010101010111000000010100100111211111222121211122212122222212121112221111221211211111212212222222111211111111111111111111", "positions_angstrom": [[1.363, 2.05, 9.651], [8.316, 8.392, 5.303], [1.565, 4.385, 15.264], [2.508, 0.819, 11.65], [2.675, 2.039, 10.596], [7.806, 3.576, 11.564], [6.318, 6.711, 5.124], [3.112, 4.845, 15.696], [1.421, 1.264, 5.378], [5.519, 10.117, 10.276], [6.534, 1.057, 5.803], [5.37, 5.598, 5.816], [2.84, 3.558, 11.201], [4.263, 4.846, 9.245], [7.251, 0.401, 13.047], [0.655, 9.52, 12.115], [9.181, 1.003, 5.444], [1.27, 0.757, 8.675], [8.637, 1.036, 13.336], [6.274, 1.511, 12.27], [0.269, 9.429, 5.579], [5.67, 9.144, 5.611], [4.312, 4.964, 18.668], [3.526, 7.352, 9.204], [2.613, 5.385, 7.419], [9.137, 7.742, 13.531], [7.86, 4.992, 7.981], [8.038, 2.604, 7.161], [4.088, 4.572, 10.808], [3.978, 0.631, 5.579], [2.709, 4.539, 6.035], [9.113, 5.701, 10.316], [4.0, 7.514, 10.772], [3.137, 3.019, 6.332], [5.168, 0.045, 7.877], [8.206, 8.943, 8.203], [1.408, 9.958, 9.64], [0.126, 0.5, 5.962], [1.202, 4.577, 5.443], [2.591, 0.856, 7.748], [5.38, 3.871, 11.452], [9.595, 8.329, 7.625], [6.825, 8.054, 5.886], [5.614, 7.716, 10.92], [2.78, 1.459, 6.248], [6.447, 2.008, 9.688], [8.992, 4.563, 5.641], [9.27, 4.171, 11.099], [10.44, 6.802, 5.651], [3.991, 1.716, 9.726], [10.389, 5.257, 6.124], [1.928, 9.852, 11.197], [3.793, 6.082, 8.26], [6.434, -0.051, 14.408], [9.529, 3.511, 9.604], [6.598, 9.031, 10.785], [3.939, 5.173, 5.147], [8.042, 10.459, 7.638], [7.034, 8.044, 7.515], [0.086, 0.824, 7.574], [4.993, 6.322, 7.217], [9.786, 8.22, 6.009], [7.77, 4.099, 6.631], [7.876, 8.862, 9.773], [9.235, 4.966, 8.85], [5.307, 0.866, 9.309], [6.305, 4.276, 5.973], [5.329, 0.082, 6.254], [6.517, 2.683, 11.2], [7.97, 1.132, 6.526], [10.423, 5.112, 7.758], [3.773, 6.029, 11.487], [1.282, 8.113, 14.697], [6.996, 8.657, 16.702], [5.683, 6.707, 24.023], [9.818, 6.683, 20.485], [4.513, -0.246, 20.385], [7.03, 3.122, 19.925], [9.655, 8.341, 18.312], [0.936, 6.671, 12.312], [8.446, 1.455, 22.261], [1.726, 8.452, 23.65], [4.312, -0.296, 22.55], [1.794, 3.297, 20.35], [9.56, 3.206, 22.55], [5.911, 3.225, 16.759], [5.724, 4.95, 22.067], [9.589, 4.984, 18.498], [3.014, 6.207, 16.593], [6.843, 4.609, 17.838], [8.125, 6.702, 24.076], [2.873, 10.203, 24.074], [3.197, 4.954, 22.262], [5.691, 7.532, 14.406], [0.432, 6.705, 24.022], [9.733, 3.238, 20.39], [5.683, 3.203, 24.025], [0.475, 8.452, 22.064], [2.874, 3.203, 24.077], [1.725, 4.953, 23.649], [8.124, 10.203, 24.074], [6.978, 8.452, 23.651], [3.738, 5.045, 14.211], [1.726, 1.451, 23.65], [1.61, 4.468, 18.159], [0.474, 4.954, 22.063], [6.576, 3.704, 14.956], [3.312, 6.762, 18.574], [4.491, 6.728, 20.451], [3.196, 1.454, 22.261], [8.448, 8.452, 22.26], [8.445, 4.954, 22.26], [0.399, 8.264, 19.887], [6.895, 6.764, 19.648], [4.504, 3.122, 20.438], [2.104, 1.368, 18.699], [8.124, 3.205, 24.077], [5.724, 1.445, 22.068], [5.877, 5.0, 19.913], [0.473, 1.444, 22.066], [8.535, 3.188, 18.485], [6.922, 10.178, 19.494], [6.976, 1.451, 23.652], [3.15, 3.14, 18.838], [0.422, 8.397, 16.664], [0.212, 4.823, 16.725], [5.854, 1.392, 19.923], [0.541, 4.936, 19.992], [4.311, 3.204, 22.554], [0.541, 1.574, 19.937], [2.874, 6.703, 24.075], [5.724, 8.451, 22.067], [1.817, 8.56, 18.201], [9.562, -0.296, 22.548], [6.976, 4.953, 23.652], [3.196, 8.453, 22.26], [0.433, 3.205, 24.019], [4.312, 6.705, 22.551], [5.684, -0.296, 24.023], [0.432, -0.296, 24.022], [4.776, 1.838, 18.221], [5.819, 8.49, 19.964], [9.738, 1.616, 18.447], [9.562, 6.704, 22.548], [3.84, 3.609, 16.49], [3.499, -0.259, 18.118], [10.178, 4.016, 12.377], [10.033, 9.912, 16.107], [10.317, 10.18, 20.363], [3.084, 8.704, 11.36], [5.783, 5.346, 13.714], [4.314, 9.534, 15.992], [1.729, 4.736, 13.06], [8.166, 6.686, 17.815], [8.52, -0.114, 17.709], [5.855, 8.989, 15.387], [1.769, 6.614, 19.862], [7.206, 9.519, 12.165], [8.713, 2.966, 14.332], [10.025, 6.597, 16.259], [4.618, 8.256, 18.39], [0.302, 8.032, 13.222], [7.274, 1.918, 17.366], [9.345, 3.531, 16.362]]}, "run_times": ["melt and quench of 2 cells with the learned potential PET-MAD, 64 runs (164 atoms): 2,000 to 4,723 s each on 4 vCPUs (AMD EPYC, Intel Xeon).", "r²SCAN relaxation, 128 runs (164 atoms): 108 to 701 s each on 16 vCPUs (AMD EPYC, Intel Xeon).", "HSE06 single point, 4 runs (164 atoms): 412 to 460 s each on 16 vCPUs (AMD EPYC)."]}